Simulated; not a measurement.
{"formula": "Cu2HfTeSeS", "space_group": "C2/m", "property": "band gap", "method": {"name": "HSE06, without phonons or spin–orbit coupling, but for the values that name the coupling", "program": "dft", "known_error": "In our tests on nine compounds of Cu with an early transition metal, HSE06 was usually too wide, by 0.3 eV on average, and in two such oxides of Ag it was within 0.25."}, "notes": ["The change that spin–orbit coupling makes to the gap is from HSE06 made self-consistent with it.", "Coordinates of k are in the reciprocal axes of the conventional cell."], "values": {"band_gap_eV": 0.78, "gap_type": "indirect", "valence_top_at": "Γ", "conduction_bottom_at": "zone-boundary point k = (0, 0, 0.5)", "least_direct_gap_eV": 1.07, "least_direct_gap_at": "zone-boundary point k = (1, 0, 0)", "band_gap_with_spin_orbit_eV": 0.7, "least_direct_gap_with_spin_orbit_eV": 0.99}, "structure": {"cell": {"a": 19.816, "b": 3.913, "c": 7.259, "beta": 102.79}, "sites": [["Cu", "4i", 0.0496, 0, 0.1552], ["Cu", "4i", 0.2893, 0, 0.5784], ["Hf", "4i", 0.3597, 0, 0.9642], ["Te", "4i", 0.252, 0, 0.2174], ["Se", "4i", 0.0745, 0, 0.8303], ["S", "4i", 0.4078, 0, 0.6891]], "relaxed_in": "r²SCAN", "starting_structure": "a calculated one from the Open Quantum Materials Database"}, "ground_state": {"method": "r²SCAN", "program": "dft", "energy_above_hull_meV_per_atom": 70, "band_gap_eV": 0.37, "band_gap_with_spin_orbit_eV": 0.33, "magnetic_order": "none"}, "run_times": {"this_property": ["HSE06 single point with band energies, 2 runs (12 atoms): 14 s (15 k-points, bands at 2 k-points) and 37 s (80 k-points, bands at 4 k-points) on 16 vCPUs (AMD EPYC).", "HSE06 single point (12 atoms, 80 k-points): 32 s on 16 vCPUs (AMD EPYC).", "HSE06+SOC single point with band energies (12 atoms, 15 k-points, bands at 2 k-points): 96 s on 32 vCPUs (Intel Xeon).", "Together these used 73 vCPU-minutes."]}}